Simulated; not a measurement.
{"formula": "La2MgMnO6", "space_group": "C2/m", "property": "electric field gradients and quadrupole couplings", "method": {"name": "r²SCAN+U (U = 1.7 eV on Mn)", "program": "dft", "known_error": "In our tests on 74 crystals, none a known magnet or with a U, 83 quadrupole couplings lay typically 10% from the measured ones, but small ones can be far off, and in four salts with nearly degenerate d orbitals Fe's Mössbauer splittings were mostly 1.6 to 3 times too large."}, "notes": ["The gradients are for atoms at rest. Vzz is the tensor's principal value of largest size. A coupling is the size of eQVzz/h, for the isotope's tabulated quadrupole moment Q (Stone, IAEA, INDC(NDS)-0833, 2021). A site's number counts its element's sites in the structure's order.", "The gradients are those of the magnetic state, whose order, uneven filling of the orbitals or slight distortion can give a site a gradient or an asymmetry that the structure's symmetry forbids. Where it makes a site's atoms differ, the largest is given. An NQR line leaves out the hyperfine field of that order, which would split it.", "The remaining notes are on the crystal's structure and ground state.", "In our tests on oxides, the gap in r²SCAN with a U missed measured ones by 0.5 eV on average, and was about as often too wide as too narrow.", "r²SCAN+U can choose the wrong magnetic order, or give one to a crystal that really has none."], "structure": {"cell": {"a": 9.481, "b": 5.462, "c": 5.527, "beta": 125.37}, "sites": [["La", "4i", 0.2496, 0, 0.7446], ["Mg", "2a", 0, 0, 0], ["Mn", "2d", 0, 0.5, 0.5], ["O", "4i", 0.2595, 0, 0.1898], ["O", "8j", 0.0376, 0.2573, 0.2979]], "relaxed_in": "r²SCAN+U (U = 1.7 eV on Mn)", "starting_structure": "a calculated one from the Alexandria database"}, "values": {"sites": {"La": {"Vzz_1e21_V_per_m2": -8.66, "asymmetry": 0.72, "isotope": "139La", "quadrupole_coupling_size_MHz": 43.2, "highest_NQR_line_MHz": 8.73}, "Mg": {"Vzz_1e21_V_per_m2": -0.187, "asymmetry": 0.66, "isotope": "25Mg", "quadrupole_coupling_size_MHz": 0.9, "highest_NQR_line_MHz": 0.252}, "Mn": {"Vzz_1e21_V_per_m2": -0.33, "asymmetry": 0.73, "Vzz_axis": "at 44° to its shortest bond (to O)", "isotope": "55Mn", "quadrupole_coupling_size_MHz": 2.66, "highest_NQR_line_MHz": 0.736}, "O1": {"Vzz_1e21_V_per_m2": 5.26, "asymmetry": 0.33, "isotope": "17O", "quadrupole_coupling_size_MHz": 3.25, "highest_NQR_line_MHz": 0.956}, "O2": {"Vzz_1e21_V_per_m2": 4.94, "asymmetry": 0.09, "isotope": "17O", "quadrupole_coupling_size_MHz": 3.06, "highest_NQR_line_MHz": 0.917}}}, "ground_state": {"method": "r²SCAN+U", "program": "dft", "energy_above_hull_meV_per_atom": 0, "magnetic_order": "antiferromagnetic"}, "notes_on_the_results": {"notes": ["By Löwdin's projections, Mn's d orbitals hold 4.98 electrons, and dxy + dx²−y² − (dxz + dyz)/2 − dz² is +0.01, with z along the axis of Vzz. These counts move charge from anions to cations, so they compare only between sites with like neighbours, and to about 0.03 electron. A positive imbalance makes Vzz more positive, but uneven p orbitals, which aren't counted, often outweigh it."]}, "run_times": {"this_property": ["r²SCAN+U single point with electric field gradients (20 atoms, 192 k-points, spin-polarised): 43 s on 16 vCPUs (AMD EPYC).", "r²SCAN+U single point (20 atoms, 192 k-points, spin-polarised): 49 s on 16 vCPUs (AMD EPYC).", "Together these used 25 vCPU-minutes."]}}